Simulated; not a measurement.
{"formula": "K3CeF8", "space_group": "Pm-3m", "property": "magnetic ground state among collinear orders", "method": {"name": "r²SCAN", "program": "dft", "known_error": "On oxides and halides that come out as metals without a U in our tests, it told rightly whether a magnet has a net moment or is an antiferromagnet in 25 of 44, and gave moments to 32 of 38 that have no magnetic order. Its competing phases and elements may have used any of our builds. Put on one zero, their energies agreed within 0.13 meV per atom in nine of ten, but about one magnetic run in fifty ended in another state."}, "notes": ["The moments are spins alone, and a site's is that within a sphere whose radius is about 0.4 of its atom's shortest bond.", "r²SCAN leaves the 4f electron of trivalent Ce at the Fermi level, which can make an insulator a metal. A partly filled 4f shell has several states in r²SCAN, and a calculation can end in one that is up to 0.1 eV per atom above the lowest.", "Without a U, r²SCAN can turn an insulating oxide or halide with moments into a metal.", "r²SCAN can give a metal moments that are too large, or that the real one lacks, and can choose the wrong order."], "caution": "Some of these results are doubtful; see the notes after them.", "structure": {"cell": {"a": 5.944}, "sites": [["K", "3c", 0, 0.5, 0.5], ["Ce", "1a", 0, 0, 0], ["F", "8g", 0.2205, 0.2205, 0.2205]], "relaxed_in": "r²SCAN", "starting_structure": "a calculated one from the Alexandria database"}, "values": {"magnetic_order": "ferromagnetic", "kind_of_order_is_decided_in_this_method": false, "net_moment_μB_per_formula_unit": 1.0, "magnetisation_T": 0.055, "site_moments_μB": {"Ce": -0.04, "F": 0.13}, "spin_polarisation_at_fermi_level_percent": -100, "whole_band_gap_of_the_insulating_spin_eV": 3.44, "list_of_orders": [{"order": "parallel spins", "energy_meV_per_magnetic_atom": 0}, {"order": "no moments", "energy_meV_per_magnetic_atom": 9.5}]}, "ground_state": {"method": "r²SCAN", "program": "dft", "energy_above_hull_meV_per_atom": 58}, "notes_on_the_results": {"notes": ["A rougher run with slight opposed spins ended close enough in energy to parallel spins that those may not be the lowest, so the kind of order isn't decided.", "By their coarse meshes of k-points, the list's energies can be several meV off.", "The polarisation is averaged over about 0.1 eV, and is negative since it favours the minority spin.", "This is the lowest state found from seven collinear starts. The list's distances and energies, per F, are from rougher runs with fewer k-points, on the structure relaxed from parallel spins. With the full k-points, and relaxed only where that promised a gain, the best other state lies 9.4 meV per F higher. One rougher run, whose opposed spins are slight within the atomic spheres, ended 4.5 meV per F above parallel spins, and isn't counted among the other states. So parallel spins may lead by less or not at all.", "The ground state's Fermi level lies about 0.1 eV below a gap of about 3.0 eV, with 1 hole between them for every 12 atoms. It is a half-metal, with its gap in the majority spin."]}}